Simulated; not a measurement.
{"formula": "PtAs2", "space_group": "Pa-3", "property": "the elastic constants, and the bulk, shear and Young's moduli", "method": {"name": "small strains, starting from the crystal as relaxed in r²SCAN+rVV10", "program": "our DFT code", "run_in": "r²SCAN+rVV10", "as_run": ["Our DFT code strained the relaxed crystal, in r²SCAN+rVV10."], "in_general": "The cell is strained slightly along each independent direction, its atoms are relaxed, and the elastic constants are read from the stresses, in the ground state's own method and magnetic order. The moduli are Hill's means for a dense polycrystal at 0 K. They say how a perfect crystal gives at first, and nothing of when it yields or breaks. Our DFT code, VASP or ABINIT gives the forces and stresses, and our own scripts fit the constants to them. Outside our DFT code they also relax the atoms, and they correct VASP's stress for its cutoff."}, "notes": ["Our DFT code strained the relaxed crystal, in r²SCAN+rVV10."], "values": {"bulk_modulus_in_GPa": 159, "shear_modulus_in_GPa": 101, "Young's_modulus_in_GPa": 251}, "structure": {"cell": {"a": 5.99}, "sites": [["Pt", "4a", 0, 0, 0], ["As", "8c", 0.3838, 0.3838, 0.3838]], "relaxed_in": "r²SCAN+rVV10", "starting_structure": "a measured one from the Crystallography Open Database"}, "notes_on_the_results": {"notes": ["Elastic constants in GPa (atoms relaxed under strains of about 1%): C₁₁ = 342, C₁₂ = 66.6, C₄₄ = 82.3.", "A polycrystal, by Hill's mean: bulk modulus 159 GPa, shear modulus 101 GPa, Young's modulus 251 GPa, Poisson's ratio 0.24."]}, "run_times": {"this_calculation": ["Our DFT code, r²SCAN+rVV10 relaxation in a fixed cell for the elastic constants, 2 runs (12 atoms, 12×12×12 k-mesh, 4 steps): 5.5 to 5.6 min each on 16 vCPUs (Intel Xeon)."]}}